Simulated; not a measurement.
{"molecule": "SbCl2(OMe)", "what": "The cross section and rate for the ionisation of dichloro(methoxo)antimony by electrons, with its polarisability, in the gas", "formula": "CH3Cl2OSb", "ligands": {"OMe": "methoxo"}, "about": "Each species is calculated as one molecule in vacuum, in its lowest form found. Molecules are chosen to fill series, and some have never been made.", "series": ["The ions of MCl2(OMe), in the gas", "The ions of SbCl2X, in the gas", "The ions of SbCl₃₋ₙ(OMe)ₙ, in the gas"], "method": {"structure": "The lowest form found of the neutral, a singlet, from starts that the learned potential OrbMol-v2 proposed. It was relaxed in ωB97X-D3(BJ), in PySCF.", "cross_section": "The binary-encounter-Bethe (BEB) model of Kim and Rudd (Phys. Rev. A 50, 3954), a formula with no fitted constant, on the binding and kinetic energies of Hartree–Fock orbitals from PySCF 2.15.1. Those are in def2-TZVP. The level with the largest share (91%) of the orbital that ωB97X-D3(BJ)'s ion lacks is moved to ωB97M-V's vertical ionisation energy, as is any that lies above that, and the others keep Hartree–Fock's energies, which are often too deep. The rates depend strongly on those levels, so they're rougher than the peak. It's the total over all the ions that a collision gives, but leaves out excitation followed by autoionisation. Orbitals of like energies are listed together. Atoms beyond Ne have that basis uncontracted, and SBKJC core potentials, after Huo and Kim (Chem. Phys. Lett. 319, 576). Ionisation from those cores is left out.", "on_G₀W₀'s_levels": "The same sum, on ωB97X-D3(BJ)'s orbitals in that basis, with their binding energies from PySCF's G₀W₀ (density-fitted, by analytic continuation), and with no level moved. Each estimates a band of the photoelectron spectrum, without spin–orbit coupling, though beyond about 20 eV a real band often breaks up into satellites. Levels that DFT puts deeper than 40 eV only keep DFT's energies, and are marked so. A level's make-up is Löwdin's, in the free atoms' orbitals.", "dipole_and_polarisability": "ωB97M-V without its VV10 term, in PySCF, with all electrons in x2c-TZVPPall and diffuse functions. The polarisability is the electronic part alone, from the dipole in small static fields."}, "checks_against_measurements": ["On 13 measured peak cross sections of main-group molecules (etchants, CO2 and halides of Si, Ga, Ge and Sn), BEB on Hartree–Fock's levels is off by a mean of 1.54 Å² (20.6%), and it misses the limits that were set beforehand (20% in values, 50% in their differences, and 85% of those with the right sign). Its mean signed error is -9.8%, and its largest is 3.71 Å². Its differences between related molecules are 38% off, and 10 of the 11 that are clearly not zero have the right sign. On those 13, BEB on G₀W₀'s levels is off by 22.7%, and misses the limits too. On 7 more (alcohols, oxides of nitrogen and C2H2), which are too few to judge, the two are off by 12.5% and 20.6%, or 16.1% and 19.5% with a rough value for SiMe4.", "The rates, and the cross sections away from the peak, aren't checked.", "On 240 measured photoelectron bands up to 20 eV, of 50 small closed-shell molecules with no metal (matched in order), G₀W₀ is off by a mean of 0.24 eV (1.6%) and at most 1.0 eV, which passes the limit of 3% that was set beforehand. On 58 measured first bands of closed shells, many with heavy atoms, G₀W₀ is off by a mean of 0.15 eV (1.3%) and at most 0.5 eV, which passes the limit of 3% that was set beforehand. Radicals' aren't checked.", "On 16 measured polarisabilities (of hydrides, halides, three metallocenes and OsO4), ωB97M-V is off by a mean of 0.31 Å³ (3.6%), which passes the limit of 6% that was set beforehand, as do its trends. It had no case like this one, so this counts as unchecked."], "vertical_ionisation_energy_eV": {"ωB97M-V": 10.57, "PBE0-D3(BJ)": 10.36, "r²SCAN-D4": 10.14, "B2GP-PLYP-D3(BJ)": 10.5, "CCSD(T)": 10.54}, "Hartree–Fock_orbitals_[binding_eV,kinetic_eV,electrons]": [[10.9, 21.1, 2, "moved to the ionisation energy"], [12.3, 25.7, 2], [12.6, 47.8, 2], [12.7, 26.2, 2], [12.7, 35.0, 2], [13.4, 30.8, 2], [13.6, 22.3, 2], [14.5, 22.1, 2], [16.7, 39.0, 2], [17.2, 33.7, 4], [20.1, 26.0, 2], [25.4, 40.3, 2], [29.3, 14.6, 2], [30.0, 13.7, 2], [36.7, 68.4, 2], [306.9, 436.0, 2], [559.8, 794.5, 2]], "BEB_cross_section_Å²": {"12 eV": 0.209, "15 eV": 1.62, "20 eV": 4.8, "30 eV": 9.36, "50 eV": 13.1, "70 eV": 13.9, "100 eV": 13.5, "200 eV": 10.6, "500 eV": 6.15, "1000 eV": 3.71}, "its_peak": {"eV": 73, "Å²": 13.9}, "BEB_rate_coefficient_for_Maxwellian_electrons_m³_per_s": {"kT = 2 eV": {"value": 2.2e-16, "with_the_methods'_highest_and_lowest_ionisation_energies": [2.2e-16, 2.5e-16]}, "kT = 3 eV": {"value": 2.2e-15, "with_the_methods'_highest_and_lowest_ionisation_energies": [2.2e-15, 2.4e-15]}, "kT = 5 eV": {"value": 1.6e-14, "with_the_methods'_highest_and_lowest_ionisation_energies": [1.6e-14, 1.7e-14]}, "kT = 10 eV": {"value": 9.2e-14, "with_the_methods'_highest_and_lowest_ionisation_energies": [9.2e-14, 9.4e-14]}}, "on_G₀W₀'s_levels": {"G₀W₀_levels_[binding_eV,kinetic_eV,electrons,make-up]": [[10.7, 23.4, 2, "47% Cl 3p, 24% Sb 5p"], [11.1, 51.7, 2, "64% O 2p"], [11.6, 25.8, 2, "94% Cl 3p"], [11.6, 45.2, 2, "47% O 2p, 33% Cl 3p"], [11.9, 23.8, 2, "97% Cl 3p"], [12.5, 27.2, 2, "67% Cl 3p"], [12.7, 21.1, 2, "77% Cl 3p"], [13.7, 21.6, 2, "70% Cl 3p"], [15.5, 42.5, 2, "43% O 2p, 24% C 2p"], [15.8, 29.5, 2, "34% C 2p"], [15.8, 32.5, 2, "43% C 2p, 26% O 2p"], [18.5, 25.1, 2, "37% Sb 5s"], [22.6, 40.8, 2, "36% C 2s, 28% H 1s"], [24.7, 14.8, 2, "91% Cl 3s"], [25.5, 14.0, 2, "79% Cl 3s"], [31.0, 67.9, 2, "66% O 2s"], [280.9, 435.6, 2, "99% C 1s", "DFT's"], [523.4, 793.9, 2, "100% O 1s", "DFT's"]], "BEB_cross_section_Å²": {"12 eV": 0.319, "15 eV": 2.32, "20 eV": 6.05, "30 eV": 11.1, "50 eV": 15.1, "70 eV": 15.8, "100 eV": 15.1, "200 eV": 11.8, "500 eV": 6.79, "1000 eV": 4.08}, "its_peak": {"eV": 70, "Å²": 15.8}, "BEB_rate_coefficient_for_Maxwellian_electrons_m³_per_s": {"kT = 2 eV": 3.1e-16, "kT = 3 eV": 3e-15, "kT = 5 eV": 2.1e-14, "kT = 10 eV": 1.1e-13}, "agreement": "Its first level, at 10.72 eV, is 1% above ωB97M-V's vertical ionisation energy without its spin–orbit shift. Its peak is 13% above that on Hartree–Fock's levels, and its rate at kT = 3 eV is 34% above theirs."}, "in_ωB97M-V": {"dipole_moment_D": 1.54, "mean_polarisability_Å³": 12.5}, "atoms_in_ωB97X-D3(BJ)_Å": "Sb 0.000 0.000 0.000; Cl 0.281 1.529 -1.744; Cl 2.088 -1.016 -0.256; C -0.682 -1.790 -2.245; O -1.040 -1.297 -0.957; H 0.284 -2.301 -2.213; H -1.455 -2.499 -2.545; H -0.635 -0.977 -2.975", "run_times": ["ωB97X-D3(BJ) relaxations of a neutral species, with its vibrations, and its single points in four functionals and with spin–orbit coupling, and its ions at that structure, its Hartree–Fock orbitals and its dipole in small fields, in PySCF (8 atoms): 386 s on 8 vCPUs (Intel Xeon).", "ωB97X-D3(BJ) single points of a neutral and its cation, with the neutral's Hartree–Fock orbitals and G0W0 levels, in PySCF (8 atoms): 79 s on 4 vCPUs (Intel Xeon)."]}